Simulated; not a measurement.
{"formula": "BaSr2Ca5", "space_group": "Pbam", "property": "Bader charges", "method": {"name": "r²SCAN, with Bader's analysis of the density", "program": "our DFT code", "known_error": "In our tests on over 100 crystals, our DFT code's and VASP's mean charges of an element differed by 0.01 e in the median, and by about 0.3 e at most, in perchlorates, where our DFT code's match a calculation with all the electrons."}, "notes": ["Sites are numbered by element in the order of the structure's list, and are given only where an element's atoms differ by 0.05 e or more.", "A Bader charge is not an oxidation state: in a salt it's usually smaller, and in an alloy it also counts how the atoms share the space.", "Our own script averages the atoms' charges, and gives any maximum of the density on a bond between two like atoms of a non-metal or metalloid to those atoms."], "caution": "Some of these results are doubtful; see the notes after them.", "values": {"mean_charges_e": null}, "structure": {"cell": {"a": 8.607, "b": 19.048, "c": 9.584}, "sites": [["Ba", "4g", 0.2435, 0.3908, 0], ["Sr", "4e", 0, 0, 0.2835], ["Sr", "4h", 0.2466, 0.3541, 0.5], ["Ca", "4f", 0, 0.5, 0.2925], ["Ca", "4g", 0.2435, 0.6142, 0], ["Ca", "4h", 0.2455, 0.6428, 0.5], ["Ca", "8i", 0.0007, 0.2481, 0.2185]], "relaxed_in": "r²SCAN", "starting_structure": "a calculated one from the Alexandria database"}, "ground_state": {"method": "r²SCAN", "program": "our DFT code", "energy_above_hull_meV_per_atom": 21, "magnetic_order": "ferromagnetic"}, "notes_on_the_results": {"notes": ["A run for this analysis departs from the ground state's: the energy differs by over 25 meV per atom. So one of the two isn't converged, or they are in different states. For that reason its figures, which follow, don't count as the crystal's values.", "Bader charges, in e, as each element's mean: Ba +0.53, Sr +0.68 and Ca −0.38.", "Where an element's atoms differ, their charges by site are: Sr1 +0.61, Sr2 +0.75, Ca1 −0.60, Ca2 −0.10, Ca3 −0.42 and Ca4 −0.39.", "The atoms' regions have mean volumes, in Å³, of: Ba 45.0, Sr 37.4 and Ca 54.6.", "The remaining notes are on the crystal's structure and ground state.", "DFT often gives a metal weak moments that the real one lacks, so this one's may not be real."]}, "run_times": {"this_property": ["Our DFT code, r²SCAN single point with Bader charges, 2 runs (32 atoms, 64 k-points, spin-polarised): 37 to 49 min each on 16 vCPUs (Intel Xeon)."]}}